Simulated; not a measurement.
{"formula": "Cu2AgAu", "space_group": "Fm-3m", "property": "plasma frequency and Fermi velocity", "method": {"name": "r²SCAN", "program": "The DFT code and BoltzTraP2 26.3.1", "known_error": "In our tests on 28 metals, its plasma frequencies missed the measured ones by 13% in the median and were mostly too high, most of all in the magnets Fe and FeSn, at 1.7 and 2.6 times the measured."}, "notes": ["BoltzTraP2 interpolated the bands from 286 irreducible k-points. The sums over the Fermi surface are at 300 K, without spin–orbit coupling. The plasma frequency is Drude's, unscreened. All electrons are taken to have one mean free path λ, which isn't calculated. Correlations that make electrons heavier are left out."], "values": {"plasma_frequency_eV": 8.65, "rms_fermi_velocity_1e5_m_per_s": 12.1, "resistivity_times_mean_free_path_1e-16_ohm_m2": 8.02}, "structure": {"cell": {"a": 6.134}, "sites": [["Cu", "8c", 0.25, 0.25, 0.25], ["Ag", "4a", 0, 0, 0], ["Au", "4b", 0.5, 0.5, 0.5]], "relaxed_in": "r²SCAN", "starting_structure": "a calculated one from the Alexandria database"}, "ground_state": {"method": "r²SCAN", "program": "dft", "energy_above_hull_meV_per_atom": 63, "magnetic_order": "none"}, "notes_on_the_results": {"notes": ["On their own k-mesh, these sums have 0.28 states per eV and atom at the Fermi level."]}, "run_times": {"this_property": ["r²SCAN single point with band energies, 5 runs (4 atoms, 9×9×9 k-mesh): from 5 s (bands at 56 k-points) to 21 s (bands at 286 k-points) on 4 vCPUs (Intel Xeon), summing to 53 s.", "BoltzTraP2, band interpolation and Boltzmann transport, 3 runs (4 atoms, 3 bands): from 8 s (286 irreducible k-points) to 10 s (120 irreducible k-points) on 4 vCPUs (AMD EPYC), summing to 28 s.", "Together these used 5.4 vCPU-minutes."]}}